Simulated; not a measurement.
{"formula": "MoSn2", "space_group": "P6_222", "property": "electric field gradients and quadrupole couplings", "method": {"name": "r²SCAN", "program": "dft", "known_error": "In our tests on 74 crystals, 83 quadrupole couplings of various elements lay typically 10% from the measured ones, and within 25% four times in five, though small ones can be far off."}, "notes": ["The gradients are for atoms at rest. Vzz is the tensor's principal value of largest size. A coupling is the size of eQVzz/h, for the isotope's tabulated quadrupole moment Q (Stone, IAEA, INDC(NDS)-0833, 2021). A site's number counts its element's sites in the structure's order.", "Spin–orbit coupling is left out, which can move the gradients at and beside Sn. In our tests it moved some heavy elements' by next to nothing, and Bi's in Bi₂Se₃ by over half.", "The remaining notes are on the crystal's structure and ground state.", "r²SCAN puts grey tin, the reference for Sn, about 0.1 eV per atom too far below white tin, the metal (against the real difference in Mehl et al., arXiv:2010.07168). So a metal's formation energy can be about 0.1 eV too high for each Sn atom, as our fit to measured intermetallics also finds, with a wide scatter. That changes its energy above the hull only where elemental Sn is a competing phase."], "caution": "Some of these results are doubtful; see the notes after them.", "structure": {"cell": {"a": 5.513, "c": 14.241}, "sites": [["Mo", "3a", 0, 0, 0], ["Mo", "3c", 0.5, 0, 0], ["Sn", "6f", 0.5, 0, 0.3968], ["Sn", "6j", 0.1673, 0.3346, 0.5]], "relaxed_in": "r²SCAN", "starting_structure": "a calculated one from the Materials Project"}, "values": {"sites": {"Mo1": {"Vzz_1e21_V_per_m2": 7.73, "asymmetry": 0.81, "Vzz_axis": "at right angles to c", "isotope": "95Mo", "quadrupole_coupling_size_MHz": 4.11, "highest_NQR_line_MHz": 1.12}, "Mo2": {"Vzz_1e21_V_per_m2": -7.36, "asymmetry": 0.33, "Vzz_axis": "at right angles to c (towards a neighbouring Mo)", "isotope": "95Mo", "quadrupole_coupling_size_MHz": 3.92, "highest_NQR_line_MHz": 1.15}, "Sn1": {"Vzz_1e21_V_per_m2": -15.0, "asymmetry": 0.45}, "Sn2": {"Vzz_1e21_V_per_m2": -22.2, "asymmetry": 0.41}}}, "ground_state": {"method": "r²SCAN", "program": "dft", "energy_above_hull_meV_per_atom": 61, "magnetic_order": "none"}, "notes_on_the_results": {"notes": ["By Löwdin's projections, Mo1's d orbitals hold 5.53 electrons, and dxy + dx²−y² − (dxz + dyz)/2 − dz² is +0.05, with z along the axis of Vzz; Mo2's d orbitals hold 5.49 electrons, and dxy + dx²−y² − (dxz + dyz)/2 − dz² is +0.21, with z along the axis of Vzz. These counts move charge from anions to cations, so they compare only between sites with like neighbours, and to about 0.03 electron. A positive imbalance makes Vzz more positive, but uneven p orbitals, which aren't counted, often outweigh it.", "At Sn1 and Sn2, a coarser mesh of k-points may change the gradient by up to a quarter, or by 0.04 × 10²¹ V/m² where it is small.", "Where the asymmetry is near 1, Vzz's sign and axis say little."]}, "run_times": {"this_property": ["r²SCAN single point with electric field gradients, 2 runs (18 atoms): 11 s (324 k-points) and 16 s (720 k-points) on 16 vCPUs (AMD EPYC).", "r²SCAN single point (18 atoms, 324 k-points): 16 s on 16 vCPUs (AMD EPYC).", "Together these used 11 vCPU-minutes."]}}